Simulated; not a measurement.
{"material": "amorphous SiO₂/largely crystalline HfO₂ with an oxide layer of 50% Ba and 50% V", "family": "dipole layers between amorphous silica and largely crystalline hafnia", "design": {"dopant": "Ba", "codopant": "V", "share": 50}, "added_cations_1e14_per_cm2": {"Ba": 3.63, "V": 3.63}, "method": "Learned potentials made this structure. NEP89 quenched the two films, and PET-MAD relaxed them, and then, with every mass set to 25 u, melted the middle of the stack at 5000 K, held it at 3200 K for 4.5 ps, cooled it to 1400 K in 9 ps and then to 100 K, and relaxed it. r²SCAN at 500 eV (PAW, Γ point, dipole correction) then relaxed it for up to 12 steps, towards 0.12 eV/Å. Atoms tagged 0 stayed where the potentials put them, and those tagged 2 moved as one body. The undoped stacks' and crystalline oxides' values were calculated beforehand in the DFT code, with the same PAW files. A threshold shift is the vacuum step of a blank, which is the same stack with a layer of HfO₂, less this stack's.", "check_against_measurements": "This method missed its check: for six elements, differences between mean shifts were 0.32 V off, where 0.25 was allowed and predicting no change gives 0.44. That supports a large change's direction, and not its size. The other quantities are unchecked. No measured shift was compared for Ba. No measured shift was compared for V.", "limits": "There is no silicon channel, gate metal or fixed charge, and the layer was put at the interface by hand. The potentials have no explicit long-range electrostatics. PET-MAD's energies favour large dipoles more than r²SCAN's do, so it probably exaggerates differences between layers. The slab's free faces can set its gap. The melt's height is fixed by an assumed volume for each oxide, which the added thickness mostly repeats.", "note": "This is one small glass. Its step scatters from glass to glass by 0.6 to 1.2 V, depending on the layer, so only the mean of many is a prediction. A state's shares are as the DFT code divides it among the atoms, and another division would give other shares.", "zero_of_the_shifts": "The blank only adds HfO₂ to HfO₂, which should shift nothing, yet its vacuum step lies 0.26 ± 0.05 V from that of the stack with no layer, for an unknown cause. So the zero of these shifts is unsure by about that much, and those from the blank were mostly more negative than the measured ones.", "threshold_shift_of_all_cells_V": {"mean": -0.621, "standard_error": 0.083, "cells": 127, "mean_from_the_stack_with_no_layer": -0.362}, "r2SCAN": {"vacuum_step_hafnia_less_silica_eV": 0.231, "slab_gap_eV": 2.256, "highest_filled_state_shares": {"O": 0.95, "Si": 0.0, "Hf": 0.05, "Ba": 0.0, "V": 0.0}, "lowest_empty_state_shares": {"O": 0.2, "Si": 0.0, "Hf": 0.01, "Ba": 0.01, "V": 0.78}, "threshold_shift_V": -1.237, "largest_force_left_eV_per_angstrom": 0.167, "dopants": {"Ba": {"effective_coordination_number": 5.25, "oxygen_bond_angstrom": 2.689, "share_of_its_oxygens_on_Si": 0.25, "share_of_its_oxygens_on_Hf": 0.45}, "V": {"effective_coordination_number": 3.75, "oxygen_bond_angstrom": 1.719, "share_of_its_oxygens_on_Si": 0.07, "share_of_its_oxygens_on_Hf": 0.4}}, "Si_O_Si_bridges": 47, "oxygens_on_one_Si": 2, "O_O_bonds": 0}, "structure_from_the_learned_potentials": {"cell_angstrom": [10.5, 10.5, 30.0], "elements": "O Si O Si O O O O O O Si O Si O O O O Si O Si O O O Si O O Si O O O O Si Si Si O O Si O Si O O O O O O O Si Si Si O Si O Si Si O Si O O O O Si O Si Si O O O O O O Si O O Hf O O Hf Hf Hf Hf O Hf O O Hf O Hf Hf Hf Hf O Hf O O O Hf O O Hf Hf O O O O O O O O O O O Hf Hf O O O O O Hf O Hf Hf O Hf Hf O O O Hf O O O O O O O Hf O O O O O O O Ba Ba O O O V O O O V O V O O Ba O Ba O V O O O", "tags": "0111001110100100101001000110011000001110001100011101000001111011111110112112122221121222211112211221122221221212112122212112111222211211111212111111111111111111111111", "positions_angstrom": [[3.092, 1.121, 7.659], [0.32, 8.68, 11.427], [5.362, 5.932, 9.823], [5.846, 9.08, 10.876], [2.183, 6.984, 5.868], [3.866, 6.94, 7.908], [1.781, 2.208, 9.691], [10.217, 8.209, 9.991], [2.825, 0.79, 11.661], [9.058, 6.115, 8.577], [2.838, 9.888, 10.802], [5.565, 9.463, 7.5], [1.804, 0.98, 8.624], [0.21, 5.736, 10.526], [3.583, 2.873, 5.845], [0.832, 9.074, 6.506], [9.542, 1.566, 10.042], [8.568, 6.41, 7.067], [1.977, 10.116, 9.459], [7.041, 9.083, 8.062], [3.903, 4.361, 8.142], [0.095, 6.53, 15.791], [1.005, 6.893, 8.179], [4.42, 4.039, 6.628], [9.868, 6.897, 6.177], [5.634, 7.75, 11.775], [6.849, 1.248, 11.73], [9.535, 0.22, 5.498], [8.294, 2.97, 8.127], [0.547, 2.039, 12.081], [4.351, 9.518, 10.449], [8.001, 0.454, 6.031], [0.483, 0.132, 6.233], [3.167, 1.306, 6.054], [6.786, 10.088, 5.293], [8.024, 4.979, 6.444], [2.974, 5.027, 11.722], [7.178, 5.819, 11.795], [8.095, 4.531, 12.229], [7.524, 7.674, 7.308], [7.779, 2.079, 5.852], [0.487, 0.898, 7.68], [6.864, 8.836, 9.641], [7.409, 3.992, 13.554], [7.997, 10.326, 7.56], [5.934, 3.531, 6.834], [3.774, 6.914, 6.264], [8.251, 2.518, 9.692], [1.966, 2.145, 11.293], [1.953, 8.75, 11.548], [7.532, 3.424, 6.776], [4.463, 5.421, 12.244], [3.947, 5.738, 9.015], [5.308, 9.598, 5.904], [4.627, 8.132, 5.552], [0.841, 7.464, 6.655], [4.285, 0.281, 5.486], [6.983, 1.586, 10.108], [6.577, 10.118, 11.857], [10.14, 10.077, 11.815], [9.769, 1.143, 11.595], [4.343, 5.45, 5.8], [10.363, 6.728, 9.311], [5.658, 6.165, 11.405], [8.27, 3.72, 10.819], [1.752, 5.626, 12.605], [2.813, 3.403, 11.842], [2.85, 5.593, 10.198], [8.386, 1.374, 12.397], [1.712, 0.873, 5.421], [0.234, 5.953, 12.138], [5.727, 2.089, 12.381], [3.742, 3.122, 22.7], [6.566, 8.327, 19.415], [2.557, 2.909, 18.968], [8.942, 8.369, 24.655], [1.376, 8.484, 19.33], [10.239, 3.118, 24.283], [2.328, 8.37, 23.182], [4.991, 3.118, 24.285], [6.462, 10.118, 22.893], [5.65, 10.118, 16.698], [6.576, 1.222, 17.338], [8.991, 6.617, 22.697], [9.27, 10.095, 20.603], [8.942, 1.371, 24.655], [10.239, 6.617, 24.283], [10.24, 10.117, 24.284], [7.576, 1.368, 23.179], [6.64, 1.22, 19.354], [2.511, 6.816, 19.027], [3.625, 3.163, 20.599], [5.006, 4.638, 20.314], [8.991, 10.117, 22.698], [3.693, 8.371, 24.658], [6.671, 4.976, 19.29], [7.871, 10.053, 19.108], [3.692, 4.875, 24.659], [2.326, 4.871, 23.183], [3.832, 6.565, 20.467], [1.478, 8.758, 16.963], [0.883, 4.868, 24.705], [3.692, 1.371, 24.657], [8.942, 4.87, 24.656], [1.214, 6.62, 22.894], [1.295, 1.156, 17.093], [8.992, 3.118, 22.697], [6.136, 8.367, 24.703], [2.61, 10.144, 19.077], [6.464, 3.118, 22.894], [7.86, 6.646, 19.131], [4.99, 10.117, 24.284], [1.234, 1.352, 19.32], [7.843, 8.378, 21.059], [6.135, 1.368, 24.706], [5.342, 10.008, 18.952], [1.213, 3.118, 22.896], [1.214, 10.12, 22.895], [7.577, 4.868, 23.179], [7.854, 1.3, 21.031], [2.326, 1.37, 23.183], [9.256, 6.586, 20.588], [10.214, 2.637, 18.719], [7.576, 8.369, 23.18], [3.956, 10.121, 20.558], [2.623, 4.91, 21.094], [5.072, 8.316, 20.788], [3.742, 10.119, 22.699], [4.99, 6.617, 24.283], [6.462, 6.618, 22.892], [3.742, 6.621, 22.699], [10.413, 8.281, 20.777], [4.997, 1.552, 20.441], [0.884, 8.368, 24.707], [6.349, 10.156, 14.933], [2.539, 1.326, 21.068], [9.214, 3.105, 20.468], [7.816, 4.907, 21.063], [10.234, 4.892, 20.252], [0.884, 1.368, 24.707], [10.327, 7.265, 18.383], [6.135, 4.867, 24.705], [6.374, 8.243, 17.16], [2.588, 8.425, 21.039], [1.088, 4.818, 17.964], [4.182, 1.705, 14.107], [10.369, 1.392, 20.89], [3.76, 0.076, 16.249], [5.342, 6.665, 18.891], [10.409, 7.85, 16.72], [9.57, 5.04, 12.735], [6.666, 6.192, 15.237], [7.527, 3.1, 19.182], [2.027, 10.358, 16.296], [9.239, 8.893, 16.107], [5.738, 6.554, 16.77], [6.324, 4.912, 17.279], [8.315, 3.628, 16.025], [7.725, 8.303, 14.032], [1.542, 0.02, 14.759], [9.088, 1.234, 16.638], [5.665, 3.284, 15.386], [6.966, 4.272, 15.331], [0.064, 10.136, 19.013], [10.367, 7.519, 12.488], [4.218, 6.597, 16.324]]}, "structure_after_r2SCAN": {"cell_angstrom": [10.5, 10.5, 30.0], "elements": "O Si O Si O O O O O O Si O Si O O O O Si O Si O O O Si O O Si O O O O Si Si Si O O Si O Si O O O O O O O Si Si Si O Si O Si Si O Si O O O O Si O Si Si O O O O O O Si O O Hf O O Hf Hf Hf Hf O Hf O O Hf O Hf Hf Hf Hf O Hf O O O Hf O O Hf Hf O O O O O O O O O O O Hf Hf O O O O O Hf O Hf Hf O Hf Hf O O O Hf O O O O O O O Hf O O O O O O O Ba Ba O O O V O O O V O V O O Ba O Ba O V O O O", "tags": "0111001110100100101001000110011000001110001100011101000001111011111110112112122221121222211112211221122221221212112122212112111222211211111212111111111111111111111111", "positions_angstrom": [[3.092, 1.121, 7.659], [0.276, 8.64, 11.436], [5.365, 5.904, 9.83], [5.836, 9.039, 10.882], [2.183, 6.984, 5.868], [3.866, 6.94, 7.908], [1.772, 2.174, 9.707], [10.175, 8.184, 9.991], [2.821, 0.713, 11.63], [9.058, 6.115, 8.577], [2.805, 9.812, 10.764], [5.565, 9.463, 7.5], [1.804, 0.98, 8.624], [0.211, 5.714, 10.522], [3.583, 2.873, 5.845], [0.832, 9.074, 6.506], [9.531, 1.505, 10.0], [8.568, 6.41, 7.067], [1.984, 10.084, 9.407], [7.041, 9.083, 8.062], [3.903, 4.361, 8.142], [-0.278, 6.188, 15.47], [1.005, 6.893, 8.179], [4.42, 4.039, 6.628], [9.868, 6.897, 6.177], [5.771, 7.687, 11.764], [6.779, 1.286, 11.676], [9.535, 0.22, 5.498], [8.294, 2.97, 8.127], [0.529, 1.983, 12.066], [4.301, 9.34, 10.447], [8.001, 0.454, 6.031], [0.483, 0.132, 6.233], [3.167, 1.306, 6.054], [6.786, 10.088, 5.293], [8.024, 4.979, 6.444], [2.948, 4.998, 11.716], [7.095, 5.608, 11.912], [8.107, 4.37, 12.278], [7.524, 7.674, 7.308], [7.779, 2.079, 5.852], [0.487, 0.898, 7.68], [6.87, 8.871, 9.644], [7.601, 3.708, 13.612], [7.997, 10.326, 7.56], [5.934, 3.531, 6.834], [3.774, 6.914, 6.264], [8.26, 2.484, 9.677], [1.972, 2.094, 11.315], [1.91, 8.682, 11.502], [7.532, 3.424, 6.776], [4.409, 5.452, 12.251], [3.947, 5.738, 9.015], [5.308, 9.598, 5.904], [4.627, 8.132, 5.552], [0.841, 7.464, 6.655], [4.285, 0.281, 5.486], [6.951, 1.599, 10.054], [6.386, 10.182, 11.849], [10.138, 10.05, 11.803], [9.744, 1.098, 11.564], [4.343, 5.45, 5.8], [10.365, 6.712, 9.317], [5.653, 6.099, 11.424], [8.317, 3.668, 10.812], [1.727, 5.587, 12.603], [2.796, 3.382, 11.794], [2.844, 5.589, 10.188], [8.333, 1.316, 12.312], [1.712, 0.873, 5.421], [0.215, 5.914, 12.138], [5.676, 2.13, 12.361], [3.702, 2.224, 22.781], [6.53, 7.436, 19.501], [2.501, 2.05, 19.05], [8.903, 7.471, 24.736], [1.34, 7.602, 19.363], [10.2, 2.219, 24.364], [2.288, 7.472, 23.263], [4.952, 2.22, 24.366], [6.423, 9.22, 22.974], [5.612, 9.262, 16.808], [6.562, 0.339, 17.43], [8.952, 5.719, 22.778], [9.239, 9.201, 20.678], [8.903, 0.473, 24.736], [10.2, 5.719, 24.364], [10.201, 9.219, 24.365], [7.537, 0.47, 23.26], [6.602, 0.33, 19.456], [2.47, 5.927, 19.076], [3.581, 2.27, 20.68], [4.962, 3.732, 20.34], [8.952, 9.219, 22.778], [3.654, 7.473, 24.739], [6.642, 4.066, 19.348], [7.818, 9.15, 19.221], [3.653, 3.976, 24.74], [2.287, 3.973, 23.264], [3.767, 5.666, 20.542], [1.489, 8.059, 16.792], [0.844, 3.97, 24.786], [3.653, 0.473, 24.738], [8.903, 3.972, 24.737], [1.175, 5.722, 22.975], [1.215, 0.37, 17.14], [8.954, 2.22, 22.778], [6.096, 7.469, 24.784], [2.574, 9.256, 19.133], [6.425, 2.219, 22.975], [7.831, 5.75, 19.196], [4.951, 9.219, 24.365], [1.196, 0.474, 19.388], [7.799, 7.47, 21.143], [6.096, 0.47, 24.787], [5.303, 9.127, 19.041], [1.174, 2.22, 22.977], [1.174, 9.222, 22.976], [7.538, 3.97, 23.26], [7.822, 0.42, 21.107], [2.287, 0.471, 23.264], [9.176, 5.687, 20.712], [10.173, 1.784, 18.813], [7.537, 7.47, 23.261], [3.899, 9.228, 20.63], [2.589, 4.026, 21.169], [5.026, 7.407, 20.848], [3.702, 9.221, 22.78], [4.951, 5.719, 24.364], [6.424, 5.72, 22.973], [3.703, 5.723, 22.78], [10.361, 7.348, 20.775], [4.952, 0.668, 20.515], [0.845, 7.47, 24.788], [6.201, 9.298, 14.982], [2.496, 0.428, 21.132], [9.174, 2.222, 20.558], [7.758, 3.999, 21.13], [10.18, 4.03, 20.316], [0.845, 0.469, 24.788], [10.367, 6.487, 18.213], [6.096, 3.969, 24.786], [6.295, 7.374, 17.242], [2.533, 7.529, 21.094], [1.017, 3.96, 18.033], [4.574, 0.714, 14.075], [10.332, 0.51, 20.961], [3.778, -0.564, 16.421], [5.303, 5.758, 18.931], [10.346, 7.294, 16.659], [9.544, 5.017, 12.727], [6.561, 5.445, 15.373], [7.506, 2.204, 19.227], [2.056, 9.69, 16.264], [9.171, 8.46, 16.323], [5.614, 5.685, 16.911], [6.296, 4.023, 17.311], [8.608, 3.196, 16.088], [7.825, 7.43, 14.328], [1.757, -0.536, 14.689], [9.011, 0.678, 16.71], [6.175, 2.302, 15.335], [7.151, 3.612, 15.425], [0.035, 9.257, 19.093], [10.331, 7.475, 12.488], [4.096, 5.695, 16.437]]}, "run_times": ["melt and quench of 2 cells with the learned potential PET-MAD, 64 runs (166 atoms): 2,913 to 5,235 s each on 4 vCPUs (AMD EPYC, Intel Xeon).", "r²SCAN relaxation, 128 runs (166 atoms): 122 to 1,188 s each on 16 vCPUs (AMD EPYC, Intel Xeon).", "HSE06 single point, 4 runs (166 atoms): 581 to 1,053 s each on 16 vCPUs (AMD EPYC)."]}